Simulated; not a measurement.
{"formula": "V3MoGa2C2", "space_group": "P3m1", "property": "relaxed structure and formation energy", "method": {"name": "r²SCAN", "program": "dft", "known_error": "On magnetic metals in our tests, it missed measured formation enthalpies by 0.08 eV per atom and volumes by 2% on average. Its competing phases and elements may have used any of our builds. Put on one zero, their energies agreed within 0.13 meV per atom in nine of ten, but about one magnetic run in fifty ended in another state."}, "notes": ["A learned potential took the relaxation's first steps, and DFT finished it. No distortion of lower symmetry was looked for, except any that an order of spins or orbitals brings, so the crystal may be unstable against one.", "The hull is built from a list of measured and predicted phases of these elements, in the same method. Most of those were relaxed by a learned potential and then loosely by DFT, which in a few left the potential's cell as it was.", "In our tests the cohesive energies of 22 transition metals missed by 0.4 eV per atom on average, and a compound carries its elements' errors in proportion.", "The states at the Fermi level are averaged over about 0.1 eV.", "A label such as V1 counts that element's sites, in the structure's order.", "The formation energy is relative to bcc V, bcc Mo, α-Ga and graphite.", "Our list of phases has no other structure of this formula, so none was compared."], "caution": "Some of these results are doubtful; see the notes after them.", "values": {"formation_energy_eV_per_atom": -0.474, "energy_above_hull_meV_per_atom": 25, "cohesive_energy_eV_per_atom": 5.54, "band_gap_eV": 0.0, "states_at_fermi_level_per_eV_per_atom": 0.52, "unenhanced_sommerfeld_coefficient_mJ_per_K2_per_mol_of_atoms": 1.23, "density_g_per_cm3": 7.05, "volume_Å3_per_atom": 12.14, "magnetic_order": "ferromagnetic", "kind_of_order_is_decided_in_this_method": false, "net_moment_μB_per_formula_unit": 0.34, "dimensions_of_bonding": 3, "is_polar": true, "nearest_neighbours_Å": {"V–C": 2.01, "Mo–C": 2.11, "V–Ga": 2.69}, "neighbours": {"V1": "3 C at 2.01 Å, 3 Ga at 2.69 Å, 3 Mo at 2.86 Å and 6 V at 2.95 Å", "V2 and V3": "3 C at 2.02 Å, 3 Ga at 2.69 Å and 9 V at 2.76 to 2.95 Å", "Mo": "3 C at 2.11 Å, 3 Ga at 2.75 Å, 3 V at 2.86 Å and 6 Mo at 2.95 Å", "Ga1": "3 V at 2.69 Å, 3 Mo at 2.75 Å and 6 Ga at 2.95 Å [anticuboctahedron]", "Ga2": "6 V at 2.69 Å and 6 Ga at 2.95 Å [anticuboctahedron]", "C1": "6 V at 2.02 Å [CV₆ octahedron, angles 86 to 94°]", "C2": "3 V at 2.01 Å and 3 Mo at 2.11 Å [CV₃Mo₃ octahedron, angles 88 to 95°]"}, "lowest_mixture_of_other_formulas": [{"formula": "V2GaC", "space_group": "P6_3/mmc", "share_of_atoms": 0.375, "formation_energy_eV_per_atom": -0.586, "structure_is_from": "the Materials Project"}, {"formula": "V6C5", "space_group": "P3_112", "share_of_atoms": 0.344, "formation_energy_eV_per_atom": -0.662, "structure_is_from": "the Materials Project"}, {"formula": "MoGa2", "space_group": "Cmcm", "share_of_atoms": 0.206, "formation_energy_eV_per_atom": -0.184, "structure_is_from": "Alexandria"}, {"formula": "Mo3Ga", "space_group": "Pm-3n", "share_of_atoms": 0.075, "formation_energy_eV_per_atom": -0.187, "structure_is_from": "the Materials Project"}], "energy_above_that_mixture_meV_per_atom": 25}, "structure": {"cell": {"a": 2.955, "c": 12.846}, "sites": [["V", "1a", 0, 0, 0], ["V", "1a", 0, 0, 0.3232], ["V", "1b", "1/3", "2/3", 0.4919], ["Mo", "1b", "1/3", "2/3", 0.8211], ["Ga", "1a", 0, 0, 0.6533], ["Ga", "1b", "1/3", "2/3", 0.1614], ["C", "1c", "2/3", "1/3", 0.4075], ["C", "1c", "2/3", "1/3", 0.9174]], "relaxed_in": "r²SCAN", "before_relaxation": {"source": "a calculated one from the Open Quantum Materials Database", "space_group": "P3m1", "cell": {"a": 2.969, "c": 12.911}, "sites": [["V", "1a", 0, 0, 0], ["V", "1a", 0, 0, 0.325], ["V", "1b", "1/3", "2/3", 0.4925], ["Mo", "1b", "1/3", "2/3", 0.8215], ["Ga", "1a", 0, 0, 0.6533], ["Ga", "1b", "1/3", "2/3", 0.1623], ["C", "1c", "2/3", "1/3", 0.4088], ["C", "1c", "2/3", "1/3", 0.9171]]}}, "notes_on_the_results": {"notes": ["Through its 3 C, V1 shares edges with 3 Mo, and corners with 6 V (V–C–V 95°) and 3 Mo. Through their 3 C, V2 and V3 each share edges with 3 V, and corners with 9 V (V–C–V 94 to 180°). Through its 3 C, Mo shares edges with 3 V, and corners with 3 V and 6 Mo (Mo–C–Mo 89°). That count leaves out Ga.", "The magnetic order is undecided, since the lowest states are too close to rank with confidence. DFT often gives a metal weak moments that the real one lacks, so this one's may not be real."]}, "run_times": {"relaxation_and_ground_state": ["The learned potential PET-OMat, first guess at the structure, which DFT may not use (8 atoms): 11 s on 4 vCPUs (AMD EPYC).", "r²SCAN single point, 10 runs (8 atoms): from 8 s (432 k-points, light settings) to 48 s (972 k-points, spin-polarised) on 4 vCPUs (AMD EPYC), summing to 3.6 min.", "r²SCAN single point, 4 runs (spin-polarised, light settings): from 11 s (16 atoms, 225 k-points) to 69 s (32 atoms, 144 k-points) on 16 vCPUs (AMD EPYC), summing to 2.4 min.", "r²SCAN relaxation (8 atoms, 441 k-points, 4 steps): 16 s on 4 vCPUs (AMD EPYC).", "r²SCAN single point with band energies (8 atoms, 972 k-points, bands at 259 k-points, spin-polarised): 21 s on 16 vCPUs (AMD EPYC).", "Together these used 60 vCPU-minutes."]}}